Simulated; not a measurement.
{"formula": "Tl2HfTe3O12", "space_group": "R-3m", "property": "relaxed structure and formation energy", "method": {"name": "r²SCAN", "program": "our DFT code", "known_error": "On oxides and halides in our tests, it missed measured formation enthalpies by 0.07 eV per atom and volumes by 1% on average. Its competing phases and elements may have used any of our builds. Put on one zero, their energies agreed within 0.13 meV per atom in nine of ten, but about one magnetic run in fifty ended in another state."}, "notes": ["A learned potential took the relaxation's first steps, and DFT finished it. No distortion of lower symmetry was looked for, except any that an order of spins or orbitals brings, so the crystal may be unstable against one.", "The values with spin–orbit coupling rest on a further run, with no atom moved. All the others leave it out. In our tests on six compounds, our DFT code and VASP differed by 0.01 eV per atom on average in the coupling's effect on the formation energy.", "The hull is built from a list of measured and predicted phases of these elements, in the same method. Most of those were relaxed by a learned potential and then loosely by DFT, which in a few left the potential's cell as it was.", "In our tests the cohesive energies of 22 transition metals missed by 0.4 eV per atom on average, and a compound carries its elements' errors in proportion.", "Without spin–orbit coupling, which lowers free atoms of Tl, Pb, Bi and Po, the cohesive energy is too high.", "A label such as O1 counts that element's sites, in the structure's order.", "The formation energy is relative to hcp Tl, hcp Hf, trigonal Te and O₂ molecules.", "Our list of phases has no other structure of this formula, so none was compared.", "The gap in r²SCAN is typically 20 to 30% too narrow, by our tests."], "structure": {"cell": {"a": 7.218, "c": 18.055}, "sites": [["Tl", "6c", 0, 0, 0.3657], ["Hf", "3a", 0, 0, 0], ["Te", "9d", 0.5, 0, 0.5], ["O", "18h", 0.131, 0.869, 0.1884], ["O", "18h", 0.1347, 0.8653, 0.9347]], "relaxed_in": "r²SCAN", "before_relaxation": {"source": "a calculated one from the Alexandria database", "space_group": "R-3m", "cell": {"a": 7.313, "c": 18.218}, "sites": [["Tl", "6c", 0, 0, 0.3666], ["Hf", "3a", 0, 0, 0], ["Te", "9d", 0.5, 0, 0.5], ["O", "18h", 0.132, 0.868, 0.19], ["O", "18h", 0.1336, 0.8664, 0.935]]}}, "values": {"formation_energy_eV_per_atom": -1.517, "energy_above_hull_meV_per_atom": 0, "cohesive_energy_eV_per_atom": 4.37, "band_gap_eV": 2.53, "gap_is_direct": false, "least_direct_gap_eV": 3.0, "density_g_per_cm3": 7.11, "volume_Å3_per_atom": 15.09, "magnetic_order": "none", "formation_energy_with_spin_orbit_eV_per_atom": -1.481, "band_gap_with_spin_orbit_eV": 2.54, "least_direct_gap_with_spin_orbit_eV": 3.01, "dimensions_of_bonding": 3, "is_polar": false, "nearest_neighbours_Å": {"Te–O": 1.87, "Hf–O": 2.06, "Tl–O": 3.05}, "neighbours": {"Tl": "6 O (3 at 3.05 and 3 at 3.25 Å) [9 more O at 3.60 to 3.68 Å]", "Hf": "6 O at 2.06 Å [HfO₆ octahedron]", "Te": "6 O (2 at 1.87 and 4 at 1.94 Å) [TeO₆ octahedron, angles 86 to 94°]", "O1": "2 Te at 1.94 Å (137° apart) and 1 Tl at 3.25 Å", "O2": "1 Te at 1.87 Å, 1 Hf at 2.06 Å (Te–O–Hf 137°) and 1 Tl at 3.05 Å"}, "lowest_mixture_of_other_formulas": [{"formula": "Tl2TeO6", "space_group": "P321", "share_of_atoms": 0.5, "formation_energy_eV_per_atom": -0.948, "structure_is_from": "the Materials Project"}, {"formula": "HfTe3O8", "space_group": "Ia-3", "share_of_atoms": 0.444, "formation_energy_eV_per_atom": -1.771, "structure_is_from": "the Materials Project"}, {"formula": "HfO2", "space_group": "P2_1/c", "share_of_atoms": 0.056, "formation_energy_eV_per_atom": -3.802, "structure_is_from": "the Materials Project"}], "energy_above_that_mixture_meV_per_atom": -44}, "notes_on_the_results": {"notes": ["Through its 6 O, Tl shares corners with 3 Hf and 9 Te. Through its 6 O, Hf shares corners with 6 Tl and 6 Te. Through its 6 O, Te shares corners with 6 Tl, 2 Hf and 4 Te (Te–O–Te 137°).", "The relaxed crystal is itself among the listed phases, one from Alexandria.", "No moments survive from a start with parallel spins.", "The band gap is indirect, from a point near k = (0.2, 0, 1.4) to Γ. The least direct gap lies at Γ. Here k is in the reciprocal axes of the conventional cell."]}, "run_times": {"relaxation_and_ground_state": ["The learned potential PET-MAD, first guess at the structure, which DFT may not use (18 atoms): 13 s on 4 vCPUs (AMD EPYC).", "Our DFT code, r²SCAN single point, 2 runs (18 atoms): 7 s (3×3×3 k-mesh) and 13 s (50 k-points, spin-polarised) on 4 vCPUs (AMD EPYC).", "Our DFT code, r²SCAN relaxation (18 atoms, 50 k-points, 7 steps): 15 s on 4 vCPUs (AMD EPYC).", "Our DFT code, r²SCAN relaxation (18 atoms, 5×5×5 k-mesh, 2 steps): 7 s on 16 vCPUs (AMD EPYC).", "Our DFT code, r²SCAN single point with band energies, 3 runs (18 atoms, 50 k-points): from 9 s (bands at 8 k-points) to 14 s (bands at 25 k-points) on 4 vCPUs (AMD EPYC), summing to 35 s.", "Our DFT code, r²SCAN+SOC single point with band energies (18 atoms, 3×3×3 k-mesh, bands at 9 k-points): 8 s on 16 vCPUs (AMD EPYC).", "Together these used 9.5 vCPU-minutes."]}}